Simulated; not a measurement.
{"formula": "K2CrH5", "space_group": "P4/mmm", "property": "orbital make-up of the electronic states", "method": {"name": "r²SCAN, with Löwdin's projections of the states", "program": "our DFT code", "known_error": "In our tests on 61 crystals, our DFT code and VASP agreed within 0.05 eV on a centre and 1 point on a share nine times in ten, but another choice of orbitals often changes a share by 10 to 60% of itself, and typically moves a centre by 0.1 eV, or by 0.3 for an early metal's d and 0.7 for a metal's p."}, "notes": ["Our DFT code projects the states on free atoms' orbitals, made orthogonal by Löwdin's method, and our own script averages over energy, so counts and shares are approximate.", "A shell's centre is the mean energy of the middle 80% of its filled states, over all its element's atoms, and its marks are the means around their 10% and 90% points. Its count includes its share of the bonds, so a formally empty shell has one too.", "Energies are from the valence-band top, and states are counted down to −12 eV, or −17 for K 3p and Cr 3d. A shell may have gaps between its marks, so its centre is a mean and needn't be a level. Weight in a distant band can pull a mark far out, and the centre too.", "The shares of the highest filled and the lowest empty state are means over any states that are degenerate with them. Those within 0.3 eV can differ, since a flatter band nearby can outweigh that state.", "The rest of the states lies in shells that aren't named, such as most elements' outer s, or in no orbital, as between the atoms. Most metals' empty p shells aren't projected on, so their neighbours' counts and shares take in part of that weight.", "The remaining notes are on the crystal's structure and ground state.", "r²SCAN can choose the wrong magnetic order, or give one to a crystal that really has none."], "caution": "The crystal's structure or ground state is in some doubt; see the notes after the results.", "values": {"filled_shells": {"K 3p": {"electrons_per_atom": 6.0, "centre_eV": -12.55, "lower_mark_eV": -12.7, "upper_mark_eV": -12.4}, "Cr 3d": {"electrons_per_atom": 4.8, "centre_eV": -0.69, "lower_mark_eV": -2.1, "upper_mark_eV": 0.0}, "H 1s": {"electrons_per_atom": 1.4, "centre_eV": -1.5, "lower_mark_eV": -3.7, "upper_mark_eV": -0.7}}, "shares_within_0.3_eV_of_the_valence_band_top_percent": {"Cr 3d": 95, "H 1s": 4, "the rest": 1}, "shares_within_0.3_eV_of_the_conduction_band_bottom_percent": {"Cr 3d": 76, "H 1s": 13, "the rest": 11}, "shares_of_the_highest_filled_state_percent": {"Cr 3d": 99, "the rest": 1}, "shares_of_the_lowest_empty_state_percent": {"Cr 3d": 74, "H 1s": 10, "the rest": 16}}, "structure": {"cell": {"a": 5.992, "c": 3.56}, "sites": [["K", "2e", 0, 0.5, 0.5], ["Cr", "1a", 0, 0, 0], ["H", "1b", 0, 0, 0.5], ["H", "4j", 0.2044, 0.2044, 0]], "relaxed_in": "r²SCAN", "starting_structure": "a calculated one, made by putting other elements into a structure from the Materials Project or the Crystallography Open Database and relaxing it with the learned potential PET-OMat"}, "ground_state": {"method": "r²SCAN", "program": "our DFT code", "energy_above_hull_meV_per_atom": 0, "magnetic_order": "antiferromagnetic"}, "notes_on_the_results": {"notes": ["The highest energy at which K 3p holds most of the states is −12.32 eV, and the next band begins 7.35 eV above that.", "The remaining notes are on the crystal's structure and ground state.", "Without a U, the gap in r²SCAN of a compound with moments on an open d shell can be several times too narrow."]}, "run_times": {"this_property": ["Our DFT code, r²SCAN single point with density of states (16 atoms, 5×5×5 k-mesh, 10×10×10 k-mesh for the density of states, spin-polarised): 25 s on 16 vCPUs (Intel Xeon)."]}}